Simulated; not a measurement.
{"formula": "BaTm2O4", "space_group": "Pnma", "property": "relaxed structure and formation energy", "method": {"name": "r²SCAN", "program": "our DFT code", "known_error": "On compounds of trivalent lanthanides with 4f in the core in our tests, it missed measured volumes by 1.5% and five formation enthalpies by 0.1 eV per atom on average. Its competing phases and elements may have used any of our builds. Put on one zero, their energies agreed within 0.13 meV per atom in nine of ten, but about one magnetic run in fifty ended in another state."}, "notes": ["A learned potential took the relaxation's first steps, and DFT finished it. No distortion of lower symmetry was looked for, except any that an order of spins or orbitals brings, so the crystal may be unstable against one.", "The hull is built from a list of measured and predicted phases of these elements, in the same method. Most of those were relaxed by a learned potential and then loosely by DFT, which in a few left the potential's cell as it was.", "A label such as Tm1 counts that element's sites, in the structure's order.", "The formation energy is relative to bcc Ba, hcp Tm (taken without spin, though weak 5d moments would lower that metal by about 25 meV per atom in r²SCAN with 4f frozen) and O₂ molecules.", "Tm is calculated as trivalent, with its 4f electrons held in the core, so their moment and levels are left out. Its PAW file is pslibrary's, regenerated with an added f projector that was set by agreement with VASP.", "Holding 4f in the core leaves false steps in formation energy from one lanthanide to the next. In our tests against measurement, and relative to La₂O₃, the sesquioxides in plain r²SCAN are bound too weakly by 0.4 eV for each Pr, 0.25 for Nd and 0.1 for Sm, and too strongly by up to 0.1 for Tb to Er and 0.2 for Tm. Gd's and Lu's, with 4f in the valence, are 0.15 and 0.2 too weak on that scale. The steps are smaller in alloys. The energy above the hull mostly cancels these steps. A frozen 4f shell overstates the lanthanides' contraction. In our r²SCAN tests against measured cells, insulators' volumes were typically 2% too large with Pr or Nd and 1 to 2% too small with Dy to Tm, against 0.5% too large with Y, La or Lu. Tm's empty 4f level may really lie below the conduction band, and narrow the gap.", "The gap in r²SCAN is usually too narrow, unless a real 4f level lies inside it."], "structure": {"cell": {"a": 10.304, "b": 3.39, "c": 11.943}, "sites": [["Ba", "4c", 0.2466, 0.25, 0.1497], ["Tm", "4c", 0.0725, 0.25, 0.3894], ["Tm", "4c", 0.0781, 0.25, 0.892], ["O", "4c", 0.0695, 0.25, 0.5737], ["O", "4c", 0.2908, 0.25, 0.8453], ["O", "4c", 0.3866, 0.25, 0.5176], ["O", "4c", 0.4808, 0.25, 0.2828]], "relaxed_in": "r²SCAN", "before_relaxation": {"source": "a calculated one from the Materials Project", "space_group": "Pnma", "cell": {"a": 10.335, "b": 3.398, "c": 11.96}, "sites": [["Ba", "4c", 0.2467, 0.25, 0.15], ["Tm", "4c", 0.0726, 0.25, 0.3897], ["Tm", "4c", 0.0778, 0.25, 0.892], ["O", "4c", 0.0688, 0.25, 0.5736], ["O", "4c", 0.2906, 0.25, 0.8463], ["O", "4c", 0.3871, 0.25, 0.5171], ["O", "4c", 0.481, 0.25, 0.2826]]}}, "values": {"formation_energy_eV_per_atom": -3.682, "energy_above_hull_meV_per_atom": 0, "band_gap_eV": 3.85, "gap_is_direct": true, "least_direct_gap_eV": 3.85, "density_g_per_cm3": 8.58, "volume_Å3_per_atom": 14.9, "magnetic_order_without_4f_moments": "none", "dimensions_of_bonding": 3, "is_polar": false, "nearest_neighbours_Å": {"Tm–O": 2.2, "Ba–O": 2.69}, "neighbours": {"Ba": "8 O at 2.69 to 2.91 Å [1 more O at 3.66 Å]", "Tm1 and Tm2": "6 O at 2.20 to 2.29 Å [TmO₆ octahedron, angles 78 to 104°]", "O1, O2 and O3": "3 Tm at 2.20 to 2.29 Å and 2 Ba at 2.69 to 2.91 Å", "O4": "3 Tm (2 at 2.22 and 1 at 2.26 Å) and 2 Ba at 2.85 and 2.89 Å"}, "shortest_distances_of_other_pairs_Å": {"Ba–Tm": 3.38, "Ba–Ba": 3.39, "Tm–Tm": 3.39}, "lowest_mixture_of_other_formulas": [{"formula": "Ba3Tm4O9", "space_group": "R3", "share_of_atoms": 0.762, "formation_energy_eV_per_atom": -3.574, "structure_is_from": "our own calculations"}, {"formula": "Tm2O3", "space_group": "Ia-3", "share_of_atoms": 0.238, "formation_energy_eV_per_atom": -4.015, "structure_is_from": "the Materials Project"}], "energy_above_that_mixture_meV_per_atom": -4}, "notes_on_the_results": {"notes": ["Through its 8 O, Ba shares faces with 2 Ba and 2 Tm, edges with 5 Tm, and corners with 2 Ba and 8 Tm. Through its 6 O, Tm1 shares faces with 2 Ba, edges with 4 Tm, and corners with 6 Ba and 4 Tm (Tm–O–Tm 123 to 130°). Through its 6 O, Tm2 shares edges with 5 Ba and 4 Tm, and corners with 2 Ba and 4 Tm (Tm–O–Tm 123 to 130°).", "Learned potentials relaxed some other structures of this formula and put them higher, and DFT didn't calculate them, so one may still be lower. The nearest are in space groups C2/c and Cmcm, and are estimated to lie about 25 and 45 meV per atom higher.", "The relaxed crystal is itself among the listed phases, one from the Materials Project, and the Materials Project or the COD lists a sample in its space group.", "No moments survive from a start with parallel spins.", "The band gap is direct, at Γ."]}, "run_times": {"relaxation_and_ground_state": ["The learned potential PET-OMat, first guess at the structure, which DFT may not use (28 atoms): 8 s on 4 vCPUs (AMD EPYC).", "Our DFT code, r²SCAN single point (28 atoms, 24 k-points, spin-polarised): 50 s on 4 vCPUs (AMD EPYC).", "Our DFT code, r²SCAN single point (28 atoms, 96 k-points): 16 s on 16 vCPUs (AMD EPYC).", "Our DFT code, r²SCAN relaxation (28 atoms, 24 k-points, 4 steps): 11 s on 16 vCPUs (AMD EPYC).", "Our DFT code, r²SCAN single point with band energies (28 atoms, 24 k-points, bands at 66 k-points): 18 s on 16 vCPUs (AMD EPYC).", "Our DFT code, r²SCAN single point with band energies (28 atoms, 24 k-points, bands at 4 k-points): 28 s on 4 vCPUs (AMD EPYC).", "Together these used 18 vCPU-minutes."]}}